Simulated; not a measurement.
{"property": "core-level binding energies and their shifts (XPS)", "surface": "Mo(110), with half a layer of O in threefold hollows (2×1)", "species": "TiCl4 (titanium tetrachloride), after a reaction on the surface. It is split into Cl2Ti (bonded to the surface's Mo and O) and 2 × Cl (bonded to the surface's Mo). Within the adsorbate 2 Ti–Cl bonds opened. Within the slab 1 Mo–O bond opened.", "structure_from": "r²SCAN+rVV10 in our DFT code relaxed it, after a search with a learned potential. That search was for the whole adsorbate and met this product on the way, so other products may lie lower, and the barrier to it wasn't calculated. In that functional it lies at -3.24 eV from the clean slab and the free adsorbate.", "series": ["Core levels of the products of the adsorption of compounds of Ti on Mo(110), with half a layer of O in threefold hollows (2×1), changing the ligands", "Core levels of the products of the adsorption of the compounds MCl4 on Mo(110), with half a layer of O in threefold hollows (2×1), changing the central atom M", "Core levels of the products of the adsorption of TiCl4 on metals with adsorbed O, changing the metal, with its usual cover of O", "Core levels of the products of the adsorption of TiCl4 on the metals, nitrides and oxides that meet in selective deposition, changing the surface"], "slab": "The slab was cut from the bulk crystal, with 4 atomic layers. The lowest 2 are held at the bulk's places. Here its cell has 64 Mo, 8 O, Ti and 4 Cl in all, on 1.12 nm², which makes 0.89 of the added species per nm². The pattern of O is borrowed from W(110).", "definition": "A binding energy is the energy that takes one electron out of that atom's core shell, with the other electrons relaxed and the nuclei held, as in the main line of an X-ray photoelectron spectrum (XPS). It counts from the Fermi level. For a shift from a gas, the clean face's work function is added. A shift is this line less the other, so that a positive one is a higher binding energy. Its initial-state part is the change in the depth of the shell's Kohn–Sham level without a hole, and its final-state part is the rest, which is negative where the hole is better screened. Satellites, multiplets and vibrations are left out.", "method": "Plane-wave PAW DFT in VASP 6.6.1, in r²SCAN, RPBE and PBEsol, all on that one structure, with a cutoff of 450 eV, real-space projectors, Gaussian smearing of 0.15 eV, a Γ-centred 3×3 mesh, and the Coulomb kernel cut off across the vacuum. The PAW files are Mo_sv, O, Ti_sv and Cl_GW. Each energy is the difference of two self-consistent total energies, with and without the hole (ΔSCF). The hole is spherical and has no spin, and the rest of the core is frozen. The runs have no spin. The electron goes to the Fermi level. Our own classical correction, for a charge and its mirror image with the calculated dipole, takes out the repulsion of the hole's periodic images. Charges are Bader's, from critic2, and count the hole's own. They're only a rough guide to a shift, since a hole makes its atom's basin swell, and the border between two atoms of one element moves easily. So a species' gain of Bader electrons overstates what the hole draws from the slab, most of all where its atom is bonded to the surface. A bond here is a distance within about 0.4 Å of the sum of two covalent radii.", "scale": "The calculation gives only differences, so each functional is made to match one measured line of each element, which no shift depends on: Ti 2p3/2 at 453.8 eV from the Fermi level in titanium (as given by the X-Ray Data Booklet); Cl 2p3/2 at 207.39 eV in HCl gas (as given by Beach, 1985); Mo 3d5/2 at 227.9 eV from the Fermi level in molybdenum (as given by the X-Ray Data Booklet); O 1s at 539.9 eV in H2O gas (as given by Ozaki et al., 2016).", "known_errors": "Our lab check was on faces of metals, clean and with atoms or small molecules. r²SCAN missed 19 measured shifts of the substrate's own top atoms by 0.07 eV on average, or 20% of their mean size (RPBE by 0.06 eV and PBEsol by 0.06 eV), and by 0.1 at most, and had the right sign in 15 of the 15 of 0.2 eV or more. It missed 34 binding energies by 0.20 eV on average, or 0.05% (RPBE by 0.26 eV and PBEsol by 0.27 eV), and by 0.7 at most. In a change of those from one species or surface to another it missed by 0.29 eV, or 23% of the changes' mean size. That met our own marks. It had no case like this one, with such a species on this sort of substrate, so these values' errors may be larger. A transition metal's own line in a compound is less sure: r²SCAN missed 6 measured shifts of Ti, Cr, Fe and Co between gases by 0.45 eV on average, or 18% (HSE06 by 0.30 eV). The scale of Ti is set in a metallic crystal, and carries over to other materials less well. On such scales r²SCAN's binding energies of gases were off from measurements by -0.1 to +0.1 eV for Sn, -1.2 to -0.3 eV for Ti, -1.1 to -0.3 eV for Cr, +0.3 to +0.4 eV for Fe and +0.2 to +0.9 eV for Co (at most 0.3%), and no other element was tested. A distance between such a line and another element's has that error too, and shifts between like compounds should be surer. On the molecules by which we chose the PAW files, r²SCAN's shifts differed on average from those of all-electron PySCF, whose whole core relaxes, by 0.09 eV for Ti (3%; 3 molecules; 0.10 eV in the final-state part alone), 0.09 eV for Cl (3%; 7 molecules; 0.03 eV in the final-state part alone), 0.17 eV for Mo (3%; 4 molecules; 0.04 eV in the final-state part alone) and 0.03 eV for O (2%; 8 molecules; 0.05 eV in the final-state part alone). In tests on Al, Cu or Ru, a line moved by 0.02 eV on average and 0.07 at most with the holes twice as far apart, at the same coverage (6 holes, in PBEsol); by 0.01 eV on average and 0.02 at most with a finer k-mesh (6 holes, in PBEsol); by 0.04 eV on average and 0.14 at most with a cutoff of 600 eV and exact projectors (6 holes, in r²SCAN). At the top of a tall species the holes' distance moved one by 0.11 eV. No thicker slab of a metal was tested. No shift of a surface species from a free molecule was checked against measurements, and such a one also has the error of the face's vacuum level. The lines are for this coverage, and include the field of the species in the other cells. In three PBEsol tests outside metals, a quarter of the coverage moved a line by 0.14 to 0.37 eV, or 14 to 27% of the species' change to the vacuum level. A line also depends on its structure: bonds 0.02 Å shorter moved one molecule's Hf 4f by 0.22 eV.", "not_calculated": "The lines of 1 further sort of atom in or beside the species.", "substrate": {"about": "Its own lines are of a hole in a supercell of 64 atoms of the bulk crystal, at the slab's calculated lattice. The scales' crystals have lattices of their own, so even a pure metal's line can differ a little from the one that sets its scale.", "binding_energy_eV": {"Mo 3d5/2": {"r²SCAN": 227.9, "RPBE": 227.9, "PBEsol": 227.9}}, "clean_face's_work_function_eV": {"r²SCAN": 5.09, "RPBE": 4.9, "PBEsol": 5.16}, "work_function_with_the_species_in_r²SCAN_eV": 5.36}, "lines": [{"line": "Ti 2p3/2", "atom": "Ti1", "which_is": "Ti in Cl2Ti, bonded to 2 Cl, and to 2 O and Mo of the surface", "atoms_like_it_with_itself": 1, "bond_lengths_ang": {"Cl": [2.21, 2.33], "surface O": [1.78, 1.93], "surface Mo": [3.13]}, "height_over_the_clean_face's_outermost_heavy_atom_ang": 1.3, "doubt": "So cases with and without spin compare poorly.", "binding_energy_eV": {"RPBE": 455.48, "PBEsol": 455.44}, "shifts": [{"from": "free TiCl4's Ti bonded to 4 Cl", "eV": {"RPBE": -4.22, "PBEsol": -3.96}, "initial-state_part_in_r²SCAN_eV": -0.86, "final-state_part_in_r²SCAN_eV": -3.42}], "in_r²SCAN": {"bader_charge_without_and_with_the_hole_e": [1.93, 1.57], "species'_gain_of_bader_electrons_with_the_hole": 1.25, "correction_for_the_hole's_images_already_included_eV": 0.0}}, {"line": "Cl 2p3/2", "atom": "Cl2", "which_is": "Cl, bonded to 3 Mo of the surface", "atoms_like_it_with_itself": 2, "bond_lengths_ang": {"surface Mo": [2.5, 2.59, 2.7]}, "height_over_the_clean_face's_outermost_heavy_atom_ang": 0.9, "binding_energy_eV": {"r²SCAN": 198.9, "RPBE": 198.95, "PBEsol": 199.01}, "shifts": [{"from": "free TiCl4's Cl bonded to Ti", "eV": {"r²SCAN": -2.03, "RPBE": -2.07, "PBEsol": -1.87}, "initial-state_part_in_r²SCAN_eV": 0.58, "final-state_part_in_r²SCAN_eV": -2.61}], "in_r²SCAN": {"bader_charge_without_and_with_the_hole_e": [-0.57, -0.05], "species'_gain_of_bader_electrons_with_the_hole": 0.56, "correction_for_the_hole's_images_already_included_eV": -0.01}}, {"line": "Cl 2p3/2", "atom": "Cl3", "which_is": "Cl in Cl2Ti, bonded to Ti, and to Mo of the surface", "atoms_like_it_with_itself": 1, "bond_lengths_ang": {"Ti": [2.33], "surface Mo": [2.53]}, "height_over_the_clean_face's_outermost_heavy_atom_ang": 1.4, "binding_energy_eV": {"r²SCAN": 199.0, "RPBE": 199.01, "PBEsol": 199.04}, "shifts": [{"from": "free TiCl4's Cl bonded to Ti", "eV": {"r²SCAN": -1.93, "RPBE": -2.0, "PBEsol": -1.83}, "initial-state_part_in_r²SCAN_eV": 0.43, "final-state_part_in_r²SCAN_eV": -2.36}], "in_r²SCAN": {"bader_charge_without_and_with_the_hole_e": [-0.6, -0.04], "species'_gain_of_bader_electrons_with_the_hole": 0.6, "correction_for_the_hole's_images_already_included_eV": -0.01}}, {"line": "Cl 2p3/2", "atom": "Cl4", "which_is": "Cl in Cl2Ti, bonded to Ti", "atoms_like_it_with_itself": 1, "bond_lengths_ang": {"Ti": [2.21]}, "height_over_the_clean_face's_outermost_heavy_atom_ang": 3.3, "binding_energy_eV": {"r²SCAN": 198.35, "RPBE": 198.4, "PBEsol": 198.4}, "shifts": [{"from": "free TiCl4's Cl bonded to Ti", "eV": {"r²SCAN": -2.58, "RPBE": -2.61, "PBEsol": -2.48}, "initial-state_part_in_r²SCAN_eV": -0.72, "final-state_part_in_r²SCAN_eV": -1.86}], "in_r²SCAN": {"bader_charge_without_and_with_the_hole_e": [-0.57, 0.04], "species'_gain_of_bader_electrons_with_the_hole": 0.73, "correction_for_the_hole's_images_already_included_eV": -0.14}}, {"line": "Mo 3d5/2", "atom": "Mo5", "which_is": "surface Mo bonded to 10 Mo, and to Cl and Ti of the species", "atoms_like_it_with_itself": 1, "bond_lengths_ang": {"Mo": "2.53 to 3.26", "species Cl": [2.53], "species Ti": [3.13]}, "height_over_the_clean_face's_outermost_heavy_atom_ang": -1.1, "binding_energy_eV": {"r²SCAN": 227.82, "RPBE": 227.79, "PBEsol": 227.8}, "shifts": [{"from": "the substrate's own line", "eV": {"r²SCAN": -0.08, "RPBE": -0.1, "PBEsol": -0.1}, "initial-state_part_in_r²SCAN_eV": 0.03, "final-state_part_in_r²SCAN_eV": -0.11}], "in_r²SCAN": {"bader_charge_without_and_with_the_hole_e": [0.17, -0.26], "correction_for_the_hole's_images_already_included_eV": 0.0}}, {"line": "O 1s", "atom": "O6", "which_is": "surface O bonded to 3 Mo, and to Ti of the species", "atoms_like_it_with_itself": 1, "bond_lengths_ang": {"Mo": [2.07, 2.15, 2.16], "species Ti": [1.93]}, "height_over_the_clean_face's_outermost_heavy_atom_ang": 0.1, "binding_energy_eV": {"r²SCAN": 531.0, "RPBE": 531.03, "PBEsol": 531.28}, "in_r²SCAN": {"bader_charge_without_and_with_the_hole_e": [-1.17, -0.79], "correction_for_the_hole's_images_already_included_eV": 0.0}}, {"line": "Mo 3d5/2", "atom": "Mo7", "which_is": "surface Mo bonded to O and 10 Mo, and to Cl of the species", "atoms_like_it_with_itself": 4, "bond_lengths_ang": {"O": [2.15], "Mo": "2.60 to 3.18", "species Cl": [2.5]}, "height_over_the_clean_face's_outermost_heavy_atom_ang": -1.1, "binding_energy_eV": {"r²SCAN": 228.15, "RPBE": 228.11, "PBEsol": 228.11}, "shifts": [{"from": "the substrate's own line", "eV": {"r²SCAN": 0.25, "RPBE": 0.22, "PBEsol": 0.22}, "initial-state_part_in_r²SCAN_eV": 0.32, "final-state_part_in_r²SCAN_eV": -0.07}], "in_r²SCAN": {"bader_charge_without_and_with_the_hole_e": [0.36, -0.09], "range_of_the_like_atoms'_initial-state_shifts_from_this_one_eV": [-0.06, 0.08], "correction_for_the_hole's_images_already_included_eV": 0.0}}, {"line": "Mo 3d5/2", "atom": "Mo8", "which_is": "surface Mo bonded to 2 O and 10 Mo, and to Cl of the species", "atoms_like_it_with_itself": 2, "bond_lengths_ang": {"O": [2.04, 2.09], "Mo": "2.69 to 3.17", "species Cl": [2.59]}, "height_over_the_clean_face's_outermost_heavy_atom_ang": -1.1, "binding_energy_eV": {"r²SCAN": 228.29, "RPBE": 228.25, "PBEsol": 228.25}, "shifts": [{"from": "the substrate's own line", "eV": {"r²SCAN": 0.39, "RPBE": 0.35, "PBEsol": 0.36}, "initial-state_part_in_r²SCAN_eV": 0.5, "final-state_part_in_r²SCAN_eV": -0.11}], "in_r²SCAN": {"bader_charge_without_and_with_the_hole_e": [0.71, 0.25], "range_of_the_like_atoms'_initial-state_shifts_from_this_one_eV": [0.0, 0.11], "correction_for_the_hole's_images_already_included_eV": 0.0}}], "agreement_of_the_functionals": {"shifts_whose_sign_they_agree_on": 6, "shifts_whose_sign_they_disagree_on": 0, "other_shifts_within_0.1_eV_of_zero_in_one_or_more": 1, "their_mean_span": "0.13 eV, or 8% of the shifts' mean size"}, "clean_face's_top_atoms'_binding_energies_in_r²SCAN_eV": ["O bonded to 3 Mo, 0.0 Å deep: 530.12", "Mo bonded to 2 O and 10 Mo, 1.1 Å deep: 228.29", "Mo bonded to O and 10 Mo, 1.2 Å deep: 228.05", "Mo bonded to 14 Mo, 3.4 Å deep: 228.01"], "structure": {"about": "In Å, with z along the outward normal. The atoms with lines are numbered, and the rest of the species and the slab's nearest atoms follow.", "cell_ang": [[10.891, 0.0, 0.0], [-3.63, 10.268, 0.0], [0.0, 0.0, 22.0]], "atoms": ["Ti1 0.00 0.00 0.00", "Cl2 -2.92 1.51 -0.39", "Cl3 -1.14 -2.03 0.14", "Cl4 0.06 0.75 2.08", "Mo5 -0.94 -1.82 -2.37", "O6 -0.17 1.56 -1.11", "Mo7 -1.66 0.68 -2.39", "Mo8 -4.35 0.67 -2.38", "Cl 1.59 4.17 -0.43", "O 1.54 -0.55 -0.71", "O -5.78 1.60 -1.28", "Mo 1.12 0.70 -2.48", "O -4.90 -1.03 -1.28", "Mo 0.15 3.30 -2.35", "Mo 2.83 3.31 -2.37", "Mo -3.47 -1.92 -2.40", "Mo 1.82 5.92 -2.38", "Mo -2.70 3.31 -2.40", "Mo -0.76 1.98 -4.58", "Mo -1.66 -3.14 -4.63", "Mo -5.27 3.24 -2.42", "Mo -2.57 -0.58 -4.64", "Mo -5.29 -0.60 -4.62", "Mo -3.46 1.98 -4.63", "Mo 0.16 -0.58 -4.57", "Mo 0.05 -4.40 -2.44", "Mo -7.17 0.83 -2.48", "O -6.58 4.17 -1.24", "O -1.27 4.25 -1.26", "Mo 2.03 -1.82 -2.31", "O 1.40 -3.45 -1.26", "Mo -2.55 -4.50 -2.40", "Mo -6.20 1.99 -4.59"]}, "run_times": ["the ground state of a slab in VASP, in PBEsol and then RPBE and then r²SCAN (77 atoms): 2,243 s on 16 vCPUs (AMD EPYC).", "a core hole of a slab in VASP, in PBEsol and then RPBE and then r²SCAN, 8 runs (77 atoms): 2,504 to 5,373 s each on 16 vCPUs (AMD EPYC, Intel Xeon)."]}